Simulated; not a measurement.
{"formula": "ZnAlF5", "space_group": "C2/c", "property": "spin–orbit splittings at the band edges", "method": {"name": "r²SCAN with spin–orbit coupling", "program": "dft", "known_error": "In our tests on 11 semiconductors with no atom heavier than tellurium, r²SCAN's split-off energies were typically 5% under the measured ones (in Carrier and Wei, arXiv:cond-mat/0403409), while its gaps are usually too narrow, and its spin splittings have had only one test against measurement (Sakano et al., arXiv:1205.3005)."}, "notes": ["The bands, and so the gap, were made self-consistent with spin–orbit coupling, with no atom moved.", "The crystal has an inversion, which with time reversal keeps every level twofold, so no band's spins are split.", "Coordinates of k are in the reciprocal axes of the conventional cell.", "The remaining notes are on the crystal's structure and ground state.", "The gap of a halide in r²SCAN is typically 25 to 35% too narrow, by our tests."], "structure": {"cell": {"a": 8.154, "b": 6.136, "c": 7.081, "beta": 115.64}, "sites": [["Zn", "4e", 0, 0.5063, 0.25], ["Al", "4a", 0, 0, 0], ["F", "4e", 0, 0.9592, 0.25], ["F", "8f", 0.0154, 0.2931, 0.4834], ["F", "8f", 0.2423, 0.0264, 0.1237]], "relaxed_in": "r²SCAN", "starting_structure": "a calculated one from the Alexandria database"}, "values": {"r²SCAN_gap_without_the_coupling_eV": 6.23, "r²SCAN_gap_with_the_coupling_eV": 6.22, "valence_top_at": "zone-boundary point k = (0.5, 0.5, 0)", "conduction_bottom_at": "Γ", "valence_spin_splitting_meV": 0, "valence_spin_splitting_coefficient_α_eV_Å": 0, "conduction_spin_splitting_meV": 0, "conduction_spin_splitting_coefficient_α_eV_Å": 0}, "ground_state": {"method": "r²SCAN", "program": "dft", "energy_above_hull_meV_per_atom": 43, "magnetic_order": "none"}, "notes_on_the_results": {"notes": ["Without the coupling, neither edge is a threefold level that lies clear of the other bands, so no split-off energy is given."]}, "run_times": {"this_property": ["r²SCAN+SOC single point with band energies (14 atoms, 60 k-points, with a search for the band edges over many further k-points): 10 s on 16 vCPUs (AMD EPYC)."]}}